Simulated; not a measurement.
{"material": "amorphous SiO₂/largely crystalline HfO₂ with an oxide layer of 75% P and 25% Ta", "family": "dipole layers between amorphous silica and largely crystalline hafnia", "design": {"dopant": "Ta", "codopant": "P", "share": 75}, "added_cations_1e14_per_cm2": {"P": 5.44, "Ta": 1.81}, "method": "Learned potentials made this structure. NEP89 quenched the two films, and PET-MAD relaxed them, and then, with every mass set to 25 u, melted the middle of the stack at 5000 K, held it at 3200 K for 4.5 ps, cooled it to 1400 K in 9 ps and then to 100 K, and relaxed it. r²SCAN at 500 eV (PAW, Γ point, dipole correction) then relaxed it for up to 12 steps, towards 0.12 eV/Å. Atoms tagged 0 stayed where the potentials put them, and those tagged 2 moved as one body. The undoped stacks' and crystalline oxides' values were calculated beforehand in the DFT code, with the same PAW files. A threshold shift is the vacuum step of a blank, which is the same stack with a layer of HfO₂, less this stack's. In trials with P alone, no chain of bonds joined the silica to the hafnia in 3 of 16 cells. The shift of such a cell is that of two separate faces with the oxide between them, and not of a bonded gate stack.", "check_against_measurements": "This method missed its check: for six elements, differences between mean shifts were 0.32 V off, where 0.25 was allowed and predicting no change gives 0.44. That supports a large change's direction, and not its size. The other quantities are unchecked.", "limits": "There is no silicon channel, gate metal or fixed charge, and the layer was put at the interface by hand. The potentials have no explicit long-range electrostatics. PET-MAD's energies favour large dipoles more than r²SCAN's do, so it probably exaggerates differences between layers. The slab's free faces can set its gap. The melt's height is fixed by an assumed volume for each oxide, which the added thickness mostly repeats.", "note": "This is one small glass. Its step scatters from glass to glass by 0.6 to 1.2 V, depending on the layer, so only the mean of many is a prediction. A state's shares are as the DFT code divides it among the atoms, and another division would give other shares.", "zero_of_the_shifts": "The blank only adds HfO₂ to HfO₂, which should shift nothing, yet its vacuum step lies 0.26 ± 0.05 V from that of the stack with no layer, for an unknown cause. So the zero of these shifts is unsure by about that much, and those from the blank were mostly more negative than the measured ones.", "r2SCAN": {"vacuum_step_hafnia_less_silica_eV": -0.158, "slab_gap_eV": 3.5, "highest_filled_state_shares": {"Si": 0.0, "O": 0.96, "Hf": 0.04, "P": 0.0, "Ta": 0.0}, "lowest_empty_state_shares": {"Si": 0.02, "O": 0.32, "Hf": 0.02, "P": 0.01, "Ta": 0.62}, "threshold_shift_V": -1.459, "largest_force_left_eV_per_angstrom": 0.216, "dopants": {"P": {"effective_coordination_number": 3.95, "oxygen_bond_angstrom": 1.536, "share_of_its_oxygens_on_Si": 0.22, "share_of_its_oxygens_on_Hf": 0.61}, "Ta": {"effective_coordination_number": 5.22, "oxygen_bond_angstrom": 1.962, "share_of_its_oxygens_on_Si": 0.27, "share_of_its_oxygens_on_Hf": 0.55}}, "Si_O_Si_bridges": 44, "oxygens_on_one_Si": 8, "O_O_bonds": 0}, "structure_from_the_learned_potentials": {"cell_angstrom": [10.5, 10.5, 30.0], "elements": "Si O Si O O O O O O Si O O O O Si Si O Si O Si O O O O Si O Si Si O O Si O O Si Si Si O O O Si O Si O O O Si Si Si Si O O O O O O O O O O O Si Si O O Si O O Si O O O O Hf O O O O O O O O O O O Hf Hf Hf O Hf O O O O O Hf Hf O O Hf O Hf O O O Hf O O O O Hf Hf O O Hf O O O O Hf Hf O O Hf Hf O O Hf O O Hf O O O Hf Hf O O O Hf O Hf O Hf O O P O O O O P O O O O O Ta Ta O O O O O O P O O P O P P O", "tags": "1110101011001010111000011000011000001001101011011110011011100010000111001111212221121112122211122121222212112221222121112112111221111221122122221111111111111111111111111111", "positions_angstrom": [[6.202, 9.776, 10.73], [10.446, 0.86, 10.137], [1.695, 7.59, 13.436], [9.895, 1.526, 6.089], [7.195, 2.851, 14.855], [2.95, 8.216, 5.367], [2.847, 8.595, 14.074], [3.954, 6.67, 8.792], [8.957, 2.163, 11.873], [10.057, 0.993, 11.705], [7.539, 0.433, 5.32], [5.524, 9.154, 5.292], [1.569, 7.716, 11.845], [8.316, 4.594, 7.732], [8.146, 9.831, 13.166], [4.426, 3.384, 8.615], [2.209, 6.052, 13.789], [7.236, 4.463, 8.924], [1.91, 2.498, 10.342], [0.412, 2.685, 6.632], [1.203, 8.597, 7.278], [1.874, 0.763, 8.256], [1.94, 2.366, 6.216], [7.281, 5.77, 9.949], [7.433, 5.899, 11.561], [10.326, 4.081, 6.067], [7.068, 9.426, 5.762], [8.041, 10.284, 8.362], [0.317, 2.795, 8.261], [5.439, 8.53, 10.017], [2.075, 2.427, 11.95], [9.375, 7.399, 7.312], [2.1, 6.208, 6.861], [9.219, 7.242, 5.695], [4.06, 9.236, 6.021], [2.875, 1.327, 7.066], [0.917, 1.438, 12.507], [3.12, 4.274, 8.286], [8.546, 5.795, 5.37], [7.632, 2.977, 11.493], [6.807, 9.607, 12.237], [1.636, 7.568, 6.088], [6.279, 2.256, 12.044], [5.764, 4.244, 8.261], [7.575, 3.192, 9.889], [4.875, 1.91, 11.318], [8.265, 1.59, 6.197], [4.155, 8.246, 9.04], [1.53, 7.683, 10.231], [4.594, 2.999, 10.17], [7.528, 10.174, 9.872], [0.289, 7.352, 5.162], [3.415, 0.221, 6.022], [8.542, 6.852, 12.21], [2.766, 8.66, 9.793], [9.588, 9.929, 8.026], [9.364, 5.652, 15.516], [5.058, 0.426, 10.716], [9.462, 10.094, 12.238], [7.849, 1.303, 7.776], [10.303, 8.498, 8.076], [2.657, 5.803, 8.336], [1.64, 6.182, 9.563], [7.112, 9.356, 7.394], [8.732, 4.411, 6.188], [4.313, 8.902, 7.573], [8.168, 8.371, 5.161], [0.996, 1.71, 9.247], [0.298, 7.847, 14.155], [0.112, 8.209, 9.646], [4.19, 2.051, 7.712], [7.878, 3.098, 5.696], [3.117, 5.788, 17.397], [0.525, 3.295, 18.087], [10.218, 8.318, 19.879], [0.713, 0.29, 21.142], [0.705, 4.248, 24.838], [7.369, 7.052, 18.946], [4.207, 4.248, 24.838], [0.706, 9.497, 24.839], [9.458, 1.838, 22.829], [2.803, 1.533, 18.856], [5.607, 0.922, 18.837], [7.706, 9.496, 24.838], [6.379, 7.542, 20.872], [7.301, 4.708, 18.978], [5.652, 3.84, 15.703], [4.208, 9.496, 24.839], [10.201, 4.12, 16.464], [5.957, 9.814, 23.019], [5.955, 1.841, 22.829], [9.458, 9.813, 23.018], [7.607, 0.544, 21.164], [5.968, 6.415, 12.246], [1.143, 4.934, 19.465], [2.456, 8.346, 24.41], [4.203, 7.056, 24.776], [7.15, 6.266, 14.472], [9.458, 3.097, 24.411], [9.538, 2.326, 15.446], [4.207, 5.681, 23.308], [7.709, 4.247, 24.839], [7.709, 7.055, 24.779], [4.208, 1.807, 24.786], [9.412, 6.787, 20.715], [2.456, 4.566, 23.02], [6.424, 4.76, 17.157], [7.922, 3.093, 20.246], [9.458, 4.561, 23.016], [5.957, 3.096, 24.412], [9.458, 8.346, 24.41], [7.997, 8.466, 21.227], [0.707, 7.055, 24.783], [4.208, 0.434, 23.313], [2.451, 7.092, 22.825], [5.6, 3.47, 19.507], [0.708, 1.806, 24.785], [4.514, 8.222, 20.232], [6.107, 1.76, 20.655], [2.183, 1.529, 20.717], [2.459, 1.844, 22.831], [4.198, 1.069, 21.18], [9.279, 9.962, 20.4], [2.457, 3.098, 24.414], [5.118, 1.998, 16.502], [4.509, 9.703, 15.646], [4.156, 2.768, 18.233], [5.958, 4.564, 23.021], [5.958, 7.089, 22.827], [5.955, 0.142, 17.094], [8.575, 3.529, 17.786], [7.465, 5.81, 21.079], [2.977, 4.28, 18.964], [7.708, 0.431, 23.312], [0.706, 5.683, 23.309], [9.619, 0.992, 19.096], [4.966, 5.179, 14.226], [7.707, 1.805, 24.781], [0.708, 0.434, 23.312], [0.64, 5.86, 21.197], [7.709, 5.68, 23.31], [9.46, 7.089, 22.827], [5.957, 8.346, 24.409], [2.458, 9.818, 23.022], [3.566, 7.372, 16.132], [3.919, 6.826, 19.908], [8.772, 7.804, 16.964], [6.35, 8.624, 17.177], [4.703, 6.328, 18.654], [9.481, 5.175, 19.391], [8.165, 1.724, 15.222], [3.587, 1.966, 12.317], [1.871, 3.939, 12.547], [4.333, 5.933, 21.084], [7.671, 4.427, 12.186], [7.67, 0.9, 16.423], [9.13, 6.864, 14.117], [9.608, 2.769, 19.358], [5.134, 7.737, 14.174], [0.757, 3.091, 20.508], [8.305, 8.63, 14.196], [1.146, 5.582, 17.398], [2.461, 6.788, 19.401], [3.8, 4.13, 16.567], [5.811, 6.36, 13.795], [10.405, 5.398, 13.14], [1.15, 4.067, 14.937], [7.702, 8.239, 17.874], [7.933, 9.504, 18.75], [4.01, 8.392, 15.114], [1.216, 4.83, 13.638], [8.071, 0.732, 14.025]]}, "structure_after_r2SCAN": {"cell_angstrom": [10.5, 10.5, 30.0], "elements": "Si O Si O O O O O O Si O O O O Si Si O Si O Si O O O O Si O Si Si O O Si O O Si Si Si O O O Si O Si O O O Si Si Si Si O O O O O O O O O O O Si Si O O Si O O Si O O O O Hf O O O O O O O O O O O Hf Hf Hf O Hf O O O O O Hf Hf O O Hf O Hf O O O Hf O O O O Hf Hf O O Hf O O O O Hf Hf O O Hf Hf O O Hf O O Hf O O O Hf Hf O O O Hf O Hf O Hf O O P O O O O P O O O O O Ta Ta O O O O O O P O O P O P P O", "tags": "1110101011001010111000011000011000001001101011011110011011100010000111001111212221121112122211122121222212112221222121112112111221111221122122221111111111111111111111111111", "positions_angstrom": [[6.151, 9.74, 10.657], [10.398, 0.815, 10.103], [1.402, 7.38, 13.441], [9.895, 1.526, 6.089], [7.088, 2.696, 14.788], [2.95, 8.216, 5.367], [2.513, 8.426, 14.071], [3.954, 6.67, 8.792], [8.948, 2.1, 11.843], [10.011, 0.893, 11.683], [7.539, 0.433, 5.32], [5.524, 9.154, 5.292], [1.382, 7.57, 11.85], [8.316, 4.594, 7.732], [8.025, 9.687, 13.063], [4.426, 3.384, 8.615], [1.965, 5.867, 13.816], [7.242, 4.45, 8.935], [1.909, 2.407, 10.323], [0.412, 2.685, 6.632], [1.203, 8.597, 7.278], [1.874, 0.763, 8.256], [1.94, 2.366, 6.216], [7.317, 5.74, 9.968], [7.378, 5.836, 11.597], [10.326, 4.081, 6.067], [7.068, 9.426, 5.762], [8.041, 10.284, 8.362], [0.317, 2.795, 8.261], [5.416, 8.498, 9.948], [2.037, 2.32, 11.929], [9.375, 7.399, 7.312], [2.1, 6.208, 6.861], [9.219, 7.242, 5.695], [4.06, 9.236, 6.021], [2.875, 1.327, 7.066], [0.899, 1.293, 12.464], [3.12, 4.274, 8.286], [8.546, 5.795, 5.37], [7.62, 2.916, 11.473], [6.716, 9.421, 12.127], [1.636, 7.568, 6.088], [6.255, 2.188, 11.99], [5.764, 4.244, 8.261], [7.569, 3.157, 9.869], [4.843, 1.866, 11.28], [8.265, 1.59, 6.197], [4.106, 8.24, 9.035], [1.469, 7.621, 10.247], [4.571, 2.992, 10.166], [7.496, 10.189, 9.854], [0.289, 7.352, 5.162], [3.415, 0.221, 6.022], [8.35, 6.828, 12.382], [2.724, 8.6, 9.841], [9.588, 9.929, 8.026], [9.032, 5.227, 15.382], [5.01, 0.394, 10.64], [9.39, 9.993, 12.201], [7.849, 1.303, 7.776], [10.303, 8.498, 8.076], [2.657, 5.803, 8.336], [1.616, 6.148, 9.541], [7.112, 9.356, 7.394], [8.732, 4.411, 6.188], [4.313, 8.902, 7.573], [8.168, 8.371, 5.161], [0.961, 1.676, 9.239], [0.029, 7.63, 14.201], [0.08, 8.185, 9.635], [4.19, 2.051, 7.712], [7.878, 3.098, 5.696], [2.851, 5.394, 17.142], [0.232, 2.871, 17.847], [9.886, 7.876, 19.527], [0.369, -0.192, 20.801], [0.354, 3.783, 24.498], [7.165, 6.628, 18.503], [3.856, 3.783, 24.499], [0.355, 9.032, 24.499], [9.107, 1.374, 22.489], [2.477, 1.116, 18.524], [5.31, 0.438, 18.552], [7.355, 9.031, 24.498], [6.022, 7.077, 20.53], [7.014, 4.239, 18.683], [5.368, 3.498, 15.435], [3.857, 9.032, 24.499], [9.967, 3.73, 16.226], [5.606, 9.349, 22.679], [5.604, 1.376, 22.49], [9.107, 9.348, 22.678], [7.276, 0.074, 20.808], [5.82, 6.226, 12.136], [0.86, 4.467, 19.189], [2.105, 7.881, 24.07], [3.852, 6.592, 24.436], [6.807, 6.167, 14.467], [9.106, 2.632, 24.072], [9.404, 1.938, 15.229], [3.856, 5.217, 22.969], [7.358, 3.782, 24.5], [7.358, 6.59, 24.439], [3.857, 1.342, 24.446], [9.084, 6.346, 20.367], [2.105, 4.101, 22.68], [6.086, 4.41, 16.908], [7.624, 2.638, 19.975], [9.107, 4.096, 22.676], [5.606, 2.631, 24.072], [9.107, 7.881, 24.07], [7.64, 8.012, 20.821], [0.356, 6.59, 24.443], [3.857, -0.03, 22.973], [2.1, 6.627, 22.485], [5.302, 3.0, 19.182], [0.357, 1.341, 24.445], [4.123, 7.807, 20.049], [5.782, 1.313, 20.353], [1.865, 1.036, 20.383], [2.108, 1.379, 22.491], [3.867, 0.596, 20.843], [8.976, 9.521, 20.069], [2.106, 2.633, 24.074], [4.933, 1.623, 16.231], [4.252, 9.44, 15.509], [3.85, 2.331, 17.91], [5.607, 4.099, 22.681], [5.607, 6.625, 22.487], [5.785, -0.256, 16.826], [8.269, 3.057, 17.522], [7.112, 5.366, 20.678], [2.714, 3.868, 18.671], [7.357, -0.033, 22.972], [0.355, 5.218, 22.969], [9.32, 0.534, 18.759], [4.734, 4.922, 14.002], [7.356, 1.34, 24.441], [0.357, -0.031, 22.972], [0.3, 5.414, 20.876], [7.358, 5.216, 22.97], [9.109, 6.624, 22.487], [5.606, 7.882, 24.069], [2.107, 9.353, 22.682], [3.349, 7.077, 16.01], [3.558, 6.417, 19.668], [8.472, 7.397, 16.441], [6.076, 8.161, 16.736], [4.419, 5.978, 18.442], [9.186, 4.743, 19.058], [7.973, 1.478, 15.044], [3.566, 1.898, 12.298], [1.775, 3.84, 12.442], [3.955, 5.468, 20.796], [7.632, 4.352, 12.183], [7.479, 0.576, 16.177], [8.797, 6.794, 14.362], [9.302, 2.3, 19.093], [4.744, 7.492, 13.942], [0.455, 2.617, 20.231], [8.073, 8.63, 14.24], [0.884, 5.175, 17.147], [2.128, 6.357, 19.115], [3.507, 3.736, 16.28], [5.542, 6.16, 13.664], [10.209, 5.217, 13.04], [0.938, 3.748, 14.755], [7.403, 7.786, 17.436], [7.67, 9.078, 18.251], [3.725, 8.131, 15.003], [0.99, 4.64, 13.532], [7.767, 0.645, 13.757]]}, "run_times": ["melt and quench of 2 cells with the learned potential PET-MAD, 64 runs (172 atoms): 2,113 to 5,304 s each on 4 vCPUs (AMD EPYC, Intel Xeon).", "r²SCAN relaxation, 128 runs (172 atoms): 117 to 1,075 s each on 16 vCPUs (AMD EPYC, Intel Xeon).", "HSE06 single point, 4 runs (172 atoms): 440 to 732 s each on 16 vCPUs (AMD EPYC, Intel Xeon)."]}